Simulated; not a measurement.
{"property": "adsorption energy", "adsorbate": "SiMeCl3", "adsorbate_name": "trichloro(methyl)silane", "adsorbate_formula": "CH3Cl3Si", "surface": "a free monolayer of MoS₂", "series": ["Adsorption of the methylchlorosilanes on a free monolayer of MoS₂, changing the number of Cl"], "definition": "The energy of the slab with one adsorbate, less those of the relaxed clean slab and the free adsorbate, so that a negative one means binding. It has no zero-point, thermal or spin–orbit term.", "method": "Plane-wave PAW DFT in our DFT code, with a dipole correction and Gaussian smearing of 0.01 eV, extrapolated to none. r²SCAN+rVV10 relaxed the slabs at a cutoff of 570 eV with a shifted 2×2 mesh. rev-vdW-DF2, RPBE-D3, HSE06-D3 and ωB97M-V are self-consistent single points on those structures, at 510 eV (570 for ωB97M-V). D3 is the dftd3 library's, with zero damping for RPBE and Becke–Johnson damping for HSE06. VASP 6.6.1 repeated the main single points at 600 eV, from two starts of the spins and with a free moment. The free adsorbate is in a box, at Γ. Our DFT code's cutoffs are the middle of a smooth edge, and its single points have its search for lower electronic states. The slab's runs have no spin, and that with the adsorbate was tested for a magnetic state.", "slab": "The sheet has the bulk crystal's lattice, and one atom is held so that it can't drift. Its cell has 32 S and 16 Mo, and one adsorbate on one side, which is 0.72 per nm².", "search": "The learned potential PET-MAD with D3 and another learned potential proposed poses from 240 starts and 48 further moves. DFT took a few steps in 10 trials, and went on to relax 4. The search was for the whole molecule, and didn't look for its reactions, whose products may lie much lower. Starts were put in contact, so a barrier may lie between the gas and a structure here.", "known_errors": "Against 9 measured energies of hydrocarbons, N₂ and CO on graphite or graphene, r²SCAN+rVV10 passed our check. It missed them by 0.01 eV on average (3% of their mean), and changes between like cases by 0.02 eV (7%). The other methods' errors in the energies were 6% in rev-vdW-DF2 and 6% in RPBE-D3. None of those adsorbates had Cl or Si, so this case counts as unchecked. In 76 adsorptions of molecules on silicon and, less often, its oxide and nitride, mostly weak ones, the mean differences from our values corrected to CCSD(T) were 8% (0.05 eV) for r²SCAN+rVV10, 10% for rev-vdW-DF2, 12% for ωB97M-V, 15% for RPBE-D3 and 17% for HSE06-D3. In 70 random cases, two searches that were at least as thorough as this one differed by over 0.05 eV in five (by up to 1.2 eV, or about 50%), and in a sixth only one of them found a minimum with the molecule whole. So a lower structure is missed in a few per cent or more. In 25 cases, 1.3 to 2 times the area moved the energy by 0.02 eV on average (1%), and 0.19 at most. In 27 cases on nine crystalline faces, a slab half as thick again moved it by 0.01 eV on average (1%) and 0.08 at most, but on rutile TiO₂(110) the thickness moved it by up to 0.3 eV (12%).", "adsorption_energy_eV": {"r²SCAN+rVV10": -0.37, "rev-vdW-DF2": -0.37, "RPBE-D3": -0.43, "HSE06-D3": -0.6, "ωB97M-V": -0.47, "r²SCAN+rVV10 in VASP": -0.39}, "agreement": "The 5 functionals agree on the sign. They span 0.23 eV, or 62% of r²SCAN+rVV10's value.", "in_r²SCAN+rVV10": {"geometry": {"about": "A bond here is a distance within 0.4 Å of the sum of two covalent radii, or 0.3 Å with H.", "binding": "No atom of it is within bonding distance of the surface, and it has no ordinary hydrogen bond.", "pair_that_comes_nearest_to_a_bond_ang": {"adsorbate Cl to surface S": 3.66}, "height_of_its_lowest_Cl_over_the_outermost_S_ang": 3.24, "its_most_changed_bonds_free_and_adsorbed_ang": {"Si–Cl": [[2.039, 2.043], [2.04, 2.043], [2.04, 2.038]], "Si–C": [[1.838, 1.836]], "C–H": [[1.091, 1.091], [1.091, 1.091], [1.091, 1.091]]}, "largest_move_in_the_slab_but_for_H_ang": {"S": 0.0}, "shortest_distance_to_its_periodic_images_ang": 8.68}, "parts_of_the_energy_eV": {"straining_the_slab": 0.0, "straining_the_adsorbate": 0.0, "joining_the_two_in_those_shapes": -0.37}, "rVV10's_term_within_the_whole_eV": -0.29, "bader_charges_e": {"net_on_the_adsorbate's_atoms": 0.0}, "dipole_of_the_free_adsorbate_debye": 1.95, "shift_of_the_vacuum_level_on_adsorption_eV": 0.08, "structure": {"about": "In Å, from the slab's nearest atom, with z along the outward normal.", "cell_ang": [[12.693, 0.0, 0.0], [-6.346, 10.992, 0.0], [0.0, 0.0, 24.0]], "adsorbate": ["Si 1.56 -1.01 3.98", "C 1.57 0.76 3.51", "H 1.59 0.86 2.42", "H 2.45 1.26 3.91", "H 0.68 1.26 3.89", "Cl -0.09 -1.95 3.24", "Cl 1.56 -1.21 6.01", "Cl 3.22 -1.96 3.26"], "nearest_atoms_of_the_slab": ["S 0.00 0.00 0.00", "S 3.17 0.00 0.00", "S 1.59 2.75 0.00", "S -1.59 -2.75 0.00", "S 4.76 -2.75 0.00", "S 1.59 -2.75 0.00", "Mo 1.59 0.92 -1.55", "S -1.58 2.75 0.00", "S 4.76 2.75 0.00", "Mo 0.00 -1.83 -1.55"]}}, "orbital_levels_from_the_vacuum_eV": {"about": "A thin slab's edges differ from a thick crystal's, and may be those of either face. An empty level within 1.2 eV of the vacuum is left out.", "r²SCAN+rVV10": {"clean_slab_over_the_whole_zone": {"highest_filled": -6.16, "lowest_empty": -4.4}, "free_adsorbate": {"highest_filled": -8.11}, "clean_slab_on_the_mesh": {"highest_filled": -6.19, "lowest_empty": -4.34}, "with_the_adsorbate_on_the_mesh": {"highest_filled": -6.25, "lowest_empty": -4.41, "shares_of_those_on_the_adsorbate": [0.01, 0.0]}}, "HSE06": {"clean_slab_over_the_whole_zone": {"highest_filled": -6.38, "lowest_empty": -4.23}, "free_adsorbate": {"highest_filled": -8.78}, "clean_slab_on_the_mesh": {"highest_filled": -6.44, "lowest_empty": -4.16}, "with_the_adsorbate_on_the_mesh": {"highest_filled": -6.53, "lowest_empty": -4.25, "shares_of_those_on_the_adsorbate": [0.0, 0.0]}}}, "runs_below": "They are those on the slab with its adsorbate, and any that ran out of memory. The references' had like inputs, and are left out with their warnings. The first steps were stopped after six on purpose, which our DFT code can call a failure.", "run_times": ["relaxations with a learned potential, and not DFT (56 atoms): 11 s on one shared H100.", "search for poses with the learned potential PET-MAD-S 1.6.0 and D3 (56 atoms): 348 s on 16 vCPUs (Intel Xeon).", "r²SCAN+rVV10 first steps from several poses in our DFT code, 3 runs (56 atoms): 441 to 1,716 s each on 8 vCPUs (AMD EPYC, Intel Xeon).", "r²SCAN+rVV10 relaxation in our DFT code, 3 runs (56 atoms): 50 to 191 s each on 8 vCPUs (AMD EPYC).", "r²SCAN+rVV10 single point in our DFT code, 2 runs (56 atoms): 1,190 to 1,403 s each on 8 vCPUs (Intel Xeon).", "rev-vdW-DF2 and RPBE single points in our DFT code (56 atoms): 51 s on 8 vCPUs (AMD EPYC).", "HSE06 single point in our DFT code (56 atoms): 753 s on 8 vCPUs (AMD EPYC).", "run in our DFT code that needed more memory: 2,177 s on 8 vCPUs (Intel Xeon).", "ωB97M-V single point in our DFT code (56 atoms): 1,498 s on 16 vCPUs (AMD EPYC)."]}